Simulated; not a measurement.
{"formula": "BaNd2Ti3O10", "space_group": "P2_1/m", "property": "the electronic and static permittivities, Born charges and optical vibrations at Γ", "method": {"name": "the dielectric response, starting from the crystal as relaxed in B3LYP", "program": "Our DFT code and perhaps", "run_in": "B3LYP", "as_run": ["Our DFT code calculated the response to a field by perturbation theory in B3LYP, for the relaxed crystal."], "by_quantity": ["birefringence: B3LYP, of the electrons alone, at long wavelengths; in size", "refractive index: B3LYP, of the electrons alone, at long wavelengths"], "in_general": "Perturbation theory gives the electronic permittivity and, except in most magnets, the Born charges. Where it can't take the ground state's functional, another stands in. Harmonic vibrations give the ions' part. Against measurements, r²SCAN's electronic permittivity was typically 5% off (HSE06's 2%), at worst 31% high or 66% low, and the top frequency 3%. Across 120 crystals, r²SCAN's static permittivity was typically 4% off below 20, and 21% above. Our DFT code gives the electrons' response and force constants. A repeat uses VASP. Our own scripts take slopes where runs give only forces or Berry phases, impose symmetry and sum rules, find the modes, and apply Gonze and Lee's formulas.", "caveats": ["Our PAW files hold the 4f electrons of Nd in the core, as those of a trivalent ion, so its 4f moments and levels are left out unless a method treats that shell by name."]}, "structure": {"cell": {"a": 7.721, "b": 7.652, "c": 14.758, "beta": 97.71}, "sites": [["Ba", "2e", 0.134, 0.25, 0.5182], ["Ba", "2e", 0.6344, 0.25, 0.5469], ["Nd", "2e", 0.2372, 0.25, 0.8467], ["Nd", "2e", 0.3011, 0.25, 0.1441], ["Nd", "2e", 0.7205, 0.25, 0.8423], ["Nd", "2e", 0.8078, 0.25, 0.146], ["Ti", "2a", 0, 0, 0], ["Ti", "2b", 0.5, 0, 0], ["Ti", "4f", 0.0692, 0.4987, 0.2919], ["Ti", "4f", 0.4251, 0.5046, 0.7048], ["O", "2e", 0.073, 0.25, 0.2843], ["O", "2e", 0.4172, 0.25, 0.7212], ["O", "2e", 0.5581, 0.25, 0.2527], ["O", "2e", 0.5429, 0.25, 1.034], ["O", "2e", 0.9325, 0.25, 0.9816], ["O", "2e", 0.9531, 0.25, 0.7512], ["O", "4f", 0.0591, 0.0447, 0.129], ["O", "4f", 0.0866, 0.5372, 0.4099], ["O", "4f", 0.1896, 0.5089, 0.7487], ["O", "4f", 0.245, 0.0518, 0.9815], ["O", "4f", 0.3177, 0.5133, 0.2746], ["O", "4f", 0.3839, -0.0043, 0.5857], ["O", "4f", 0.5034, 0.4561, 0.8728]], "relaxed_in": "B3LYP", "starting_structure": "a calculated one from the Materials Project"}, "values": {"electronic_permittivity": 4.49, "static_permittivity": null, "refractive_index": 2.12, "birefringence": 0.072, "lowest_optical_vibration_at_Γ_in_cm⁻¹": null, "highest_vibration_at_Γ_without_the_longitudinal_shift_in_cm⁻¹": null, "highest_vibration_at_Γ_with_the_longitudinal_shift_in_cm⁻¹": null}, "notes_on_the_results": {"notes": ["Our DFT code calculated the response to a field by perturbation theory in B3LYP, for the relaxed crystal.", "Electronic permittivity ε∞, with the ions held: 4.62 along b, and from 4.31 to 4.55 in the plane of a and c, with a mean of 4.49. Well below the gap and above the vibrations, the mean gives a refractive index of 2.120, and the birefringence is 0.072.", "Born charges in e, as means over directions, with their range over an element's sites: Ba +2.92 to +2.94, Nd +3.85 to +3.93, Ti +5.22 to +5.88, O −2.93 to −2.34.", "The run for the vibrations at Γ was stopped at our time limit, so neither they nor the static permittivity are given."]}, "run_times": {"this_calculation": ["Our DFT code, B3LYP DFPT Γ-point phonons with their ground state, unfinished (64 atoms, 9 k-points): 10 h on 32 vCPUs (Intel Xeon).", "Our DFT code, B3LYP single point (64 atoms, 9 k-points): 7.0 min on 16 vCPUs (AMD EPYC).", "Our DFT code, B3LYP DFPT permittivity and Born charges with their ground state (64 atoms, 9 k-points): 28 min on 32 vCPUs (AMD EPYC).", "Together these used 337 vCPU-hours."]}}